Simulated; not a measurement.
{"formula": "Y(CH3ON)2(HCO2)3", "space_group": "C2", "property": "lattice thermal conductivity", "of": {"temperature_K": 600}, "method": {"name": "the phonons' Boltzmann equation with three-phonon, four-phonon and isotope scattering, and wave-like tunnelling between branches, on forces from r²SCAN", "program": "The DFT code, phono3py 4.13 and FourPhonon 1.3, with our own scripts for the force constants", "known_error": "In our tests near 300 K, some in PBEsol, crystals that were too anharmonic for this method or had imaginary modes came out at 0.3 to 4 times the measured value."}, "notes": ["An element's sites are numbered in the order in which the structure lists them.", "Wavevectors q are in the reciprocal axes of the conventional cell.", "The remaining notes are on the crystal's structure and ground state.", "Another structure of this formula may hold other molecules, as an isomer does, and then isn't a form of the same compound.", "The gap in r²SCAN is typically 20 to 30% too narrow, by our tests."], "caution": "Some of these results are doubtful; see the notes after them.", "values": {"conductivity_W_per_m_K": null}, "structure": {"cell": {"a": 11.301, "b": 7.071, "c": 6.531, "beta": 108.93}, "sites": [["N", "4c", 0.1508, 0, 0.9696], ["H", "2a", 0, 0.6018, 0], ["H", "4c", 0.0125, 0.9773, 0.6817], ["H", "4c", 0.1246, 0.1366, 0.9737], ["H", "4c", 0.1884, 0.1495, 0.3896], ["H", "4c", 0.2189, 0.9413, 0.0968], ["Y", "2b", 0, 0.5179, 0.5], ["C", "2a", 0, 0.4473, 0], ["C", "4c", 0.089, 0.9001, 0.799], ["C", "4c", 0.2394, 0.2207, 0.5432], ["O", "4c", 0.0037, 0.3637, 0.8316], ["O", "4c", 0.1123, 0.7326, 0.7672], ["O", "4c", 0.147, 0.6871, 0.3706], ["O", "4c", 0.1767, 0.3313, 0.6202]], "relaxed_in": "r²SCAN", "starting_structure": "a measured one from the Crystallography Open Database"}, "ground_state": {"method": "r²SCAN", "program": "dft", "energy_above_hull_meV_per_atom": 121, "magnetic_order": "none"}, "notes_on_the_results": {"notes": ["The conductivity isn't settled, since at 600 K the calculated widths of its phonons are on average 83.5% of their frequencies, counting none as over 100%, and we trust this perturbation theory only up to 8%. Without four-phonon scattering, whose calculated rates are unsure once they are so high, the mean width would be 11.6%. The fitted force constants give no imaginary phonon.", "The solution itself came to 3.03 W/(m K), as a mean over directions. That and the figures below may be far off, and count as no values. In our tests, crystals that were too anharmonic mostly came out at 0.4 to 0.9 times their measured conductivities, but CuI at 4 times. The force constants were fitted to the forces in 142 randomly displaced supercells, with Born charges found by perturbation theory with r²SCAN.", "By direction, the solution came to 2.04 W/(m K) along a, 3.77 along b and 2.36 along c, and its principal values are 1.22, 3.77 and 4.11. The lowest lies 32° from a.", "The heat capacity is 2.81 MJ/(m³ K). In displacements as large as classical thermal motion's, the cubic forces are 21% of the harmonic ones. The strongest bonds set that figure, which says little of a loosely held atom. Over all the modes, most of which carry little heat, the phonons' widths are on average 83.5% of their frequencies, and would be 11.6% without four-phonon scattering. Four-phonon collisions make 91% of the scattering of those that carry the heat.", "Half of the heat is carried by phonons below 46 cm⁻¹, and nine tenths below 313, in a spectrum that reaches 3558 and whose widest gap runs from 1750 to 2971. Half is carried by free paths of over 0.18 nm, in modes that hold 0.30% of the heat capacity. Half is carried by phonons that are faster than 2.5 km/s, and half by those that live longer than 0.07 ps. These medians follow whichever modes still carry the heat, so more scattering can raise them. Those figures are of the mean over directions. In the worst one, half of the heat is carried by modes that hold 0.15% of the heat capacity, and the carriers' velocities have a median component that way of 2.1 km/s, and their lifetimes a median of 0.06 ps. In the best, those are 0.09%, 2.4 km/s and 0.10 ps.", "By frequency, in steps of 200 cm⁻¹ from zero, the shares of the heat are 81, 11, 0, 1, 0, 0, 0 and 1%, with 4% above 1600. By branch, counted from the lowest at each wavevector, the first 6 carry 29, 22, 27, 1, 0 and 0%, and the other 69 together 20%.", "These are the 8 modes with the largest shares of the heat on this mesh of 210 wavevectors, each with its number of equivalent wavevectors, its frequency, speed and lifetime, and their joint share: branch 3 at q = (1/3, 0, 0), ×2, 57 cm⁻¹, 4.5 km/s, 0.15 ps, 9.0%; branch 1 at q = (0, 0, 1/7), ×2, 16 cm⁻¹, 2.5 km/s, 0.61 ps, 8.4%; branch 3 at q = (0, 0, 1/7), ×2, 42 cm⁻¹, 5.0 km/s, 0.10 ps, 5.5%; branch 2 at q = (1/3, 1/5, −1/7), ×4, 37 cm⁻¹, 2.6 km/s, 0.16 ps, 5.2%; branch 2 at q = (1/3, 0, −1/7), ×2, 32 cm⁻¹, 2.9 km/s, 0.18 ps, 4.4%; branch 3 at q = (0, 1/5, 0), ×2, 42 cm⁻¹, 4.0 km/s, 0.07 ps, 3.4%; branch 3 at q = (1/3, 0, −1/7), ×2, 57 cm⁻¹, 4.3 km/s, 0.06 ps, 3.3%; branch 3 at q = (0, 1/5, 1/7), ×4, 56 cm⁻¹, 3.8 km/s, 0.05 ps, 3.0%. The modes nearest Γ also stand for the longer waves that the mesh misses, so their shares, and those of the lowest frequencies, depend on the mesh. The four-phonon rates are sampled at random, so the lifetime and share of a mode that is scattered mostly that way can be far off.", "It would be 7% higher without four-phonon scattering, the same with one isotope of each element, and the same by relaxation times. Tunnelling between modes gives 100% of it, or 3.0 W/(m K), which is left out of the shares of the heat above. In grains of 100 nm, whose walls scatter every phonon, it is 3.03 W/(m K), or 100% as much. That includes 3.0 W/(m K) of tunnelling, which was calculated again with the walls' scattering added to the modes' widths. Of the heat in those grains, tunnelling aside, half is carried below 46 cm⁻¹ and nine tenths below 313, and the lowest three branches carry 79%. With tunnelling, the conductivity within such a grain is 2.04 W/(m K) along a, 3.77 along b and 2.36 along c. Tunnelling isn't calculated again for the mean values without four-phonon scattering and with one isotope of each element, but is held at 3.0 W/(m K).", "By the fitted force constants, the lowest optical mode at Γ is 77 cm⁻¹, moving the atoms mostly along a, with 49% of its kinetic energy on N, 16% on C (13% on C2), 15% on O and 11% on H; and the lowest mode of the waves that double the cell, at q = (0, 0, 1/2), is 44 cm⁻¹, with 40% of its kinetic energy on O (18% on O3 and 15% on O4), 22% on C (14% on C3), 16% on N and 16% on Y. A mode can be low because its atoms are heavy, so these shares needn't show which atom is held most loosely.", "At 600 K its phonons are strongly damped. Heat then also shifts their frequencies, which is left out, and can change the value by a third or more. The widths and the four-phonon share may be too high, and the conductivity too low, since the crystal has stiff bonds, with phonons up to 3558 cm⁻¹, and where such bonds swing, as in a molecular ion, this method can overstate four-phonon scattering. Hydrogen's zero-point motion is large, and its effect on the force constants is left out. In our test, r²SCAN gave LiH 1.5 times its measured conductivity, and NaH 3 times a pressed pellet's.", "A separate calculation of its harmonic spectrum, by frozen waves, found no imaginary mode at its own wavevectors.", "The remaining notes are on the crystal's structure and ground state.", "Another structure of this formula, a measured one (COD 1562659) in space group C222_1, lies 6 meV per atom below the crystal."]}, "run_times": {"this_property": ["Drawing of randomly displaced supercells: 5 s on 4 vCPUs (Intel Xeon).", "r²SCAN single point, 116 runs: from 4 s (100 atoms, 4 k-points) to 22 s (125 atoms, 4 k-points) on 16 vCPUs, summing to 17 min.", "r²SCAN single point, 30 runs: from 12 s (100 atoms, 2 k-points) to 22 s (75 atoms, 4 k-points) on 4 vCPUs, summing to 9.5 min.", "r²SCAN DFPT permittivity and Born charges with their ground state (25 atoms, 48 k-points, further k-points of its own for the field's response): 20 s on 16 vCPUs (Intel Xeon).", "phono3py and FourPhonon, phonon Boltzmann transport with three-phonon scattering and randomly sampled four-phonon processes, after a fit of force constants to given forces (25 atoms, 210 three-phonon q-points): 26 min on 16 vCPUs (AMD EPYC).", "Together these used 12 vCPU-hours."]}}